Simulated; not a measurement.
{"formula": "RbInO", "space_group": "C2/m", "property": "Bader charges", "method": {"name": "r²SCAN+rVV10, with Bader's analysis of the density", "program": "our DFT code", "known_error": "In our tests on over 100 crystals, our DFT code's and VASP's mean charges of an element differed by 0.01 e in the median, and by about 0.3 e at most, in perchlorates, where our DFT code's match a calculation with all the electrons."}, "notes": ["A Bader charge is not an oxidation state: in a salt it's usually smaller, and in an alloy it also counts how the atoms share the space.", "Our own script averages the atoms' charges, and gives any maximum of the density on a bond between two like atoms of a non-metal or metalloid to those atoms.", "The remaining notes are on the crystal's structure and ground state.", "The gap of an oxide of Zn, Cd, In or tetravalent Sn in r²SCAN+rVV10 is often half the real one."], "values": {"mean_charges_e": {"Rb": 0.76, "In": 0.58, "O": -1.35}, "mean_basin_volumes_Å3": {"Rb": 26.7, "In": 30.9, "O": 15.4}}, "structure": {"cell": {"a": 13.626, "b": 3.505, "c": 6.39, "beta": 106.61}, "sites": [["Rb", "4i", 0.117, 0, 0.339], ["In", "4i", 0.3494, 0, 0.1455], ["O", "4i", 0.249, 0, 0.8063]], "relaxed_in": "r²SCAN+rVV10", "starting_structure": "a calculated one, made by putting other elements into a structure from the Materials Project or the Crystallography Open Database and relaxing it with the learned potential PET-OMat"}, "ground_state": {"method": "r²SCAN+rVV10", "program": "our DFT code", "energy_above_hull_meV_per_atom": 19, "magnetic_order": "none"}, "run_times": {"this_property": ["Our DFT code, r²SCAN+rVV10 single point with Bader charges (6 atoms, 288 k-points): 26 s on 4 vCPUs (Intel Xeon)."]}}